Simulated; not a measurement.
{"formula": "Mn(HF2)2", "space_group": "Fddd", "property": "refractive index and optical absorption", "method": {"name": "r²SCAN+U by independent particles, moved to HSE06's gap, without excitons, local fields, phonons or spin–orbit coupling", "program": "dft", "known_error": "We have no test on magnets, and in our tests on 54 other crystals with direct gaps over 1.2 eV, it missed the refractive index measured below the gap by 3% on average."}, "notes": ["In a magnet one shift for all transitions is crude, and those within an ion's own shell, which colour many such crystals, are missing.", "The onsets share the error of HSE06's gap. We have no test on such salts of divalent manganese, and in our tests on ten ionic halides without moments, to which it gave 4 to 6 eV, HSE06 was 1.1 to 2.6 eV narrower than the measured band gap.", "The remaining notes are on the crystal's structure and ground state.", "In our tests on five chlorides and bromides, the gap in r²SCAN with a U was up to 1.5 eV too narrow. We have tested no fluoride, whose gap may be several eV too narrow.", "r²SCAN+U can choose the wrong magnetic order, or give one to a crystal that really has none."], "values": {"refractive_index_at_long_wavelengths": 1.45, "electronic_permittivity": 2.11, "refractive_index_at_589_nm": 1.46, "refractive_index_at_589_nm_by_polarisation": {"along a": 1.49, "along b": 1.47, "along c": 1.42}, "birefringence_at_long_wavelengths": 0.061, "birefringence_at_589_nm": 0.062, "abbe_number": 98, "onset_of_direct_absorption_at_1_per_μm_eV": 7.79, "onset_above_band_gap_eV": 1.25, "onset_of_direct_absorption_at_10_per_μm_eV": 8.16, "direct_absorption_at_589_nm_per_μm": 0, "efficiency_of_an_ideal_solar_cell_0.5_μm_thick_by_direct_absorption_percent": 0.0}, "structure": {"origin_choice": 2, "cell": {"a": 5.436, "b": 9.578, "c": 9.992}, "sites": [["Mn", "8a", 0.125, 0.125, 0.125], ["H", "16g", 0.125, 0.125, 0.5054], ["F", "32h", 0.0388, 0.3013, 0.9917]], "relaxed_in": "r²SCAN+U (U = 1.7 eV on Mn)", "starting_structure": "a calculated one, made by putting other elements into a structure from the Materials Project or the Crystallography Open Database and relaxing it with the learned potential PET-OMat"}, "ground_state": {"method": "r²SCAN+U", "program": "dft", "energy_above_hull_meV_per_atom": 0, "magnetic_order": "antiferromagnetic"}, "notes_on_the_results": {"notes": ["Every transition is moved up by 1.17 eV, which makes the least direct gap 6.65 eV, as in HSE06. The band gap in HSE06 is 6.54 eV, and without phonons nothing is absorbed between the two.", "The transition across r²SCAN+U's least direct gap, at Γ, is forbidden or nearly so: its Kane energy 2|p|²/m is under 0.01 eV. The first transition at that point whose mean Kane energy is 1 eV or more lies 2.62 eV higher.", "Direct absorption that is under 1 per μm, but can still matter in a thick piece, begins at the least direct gap of 6.65 eV.", "Some polarisation reaches 1 per μm at 7.59 eV, and at 7.86 eV all of them do, a spread of 0.27 eV. By axis, it is first reached at 7.86 eV along a, 7.72 eV along b and 7.59 eV along c. In between, the strongest absorption falls back to 1.2 per μm, at 7.76 eV.", "Up to 14 eV, the mean ε₂, smoothed by 0.1 eV, has peaks of 0.40 at 8.4 eV and 1.9 at 10.7 eV."]}, "run_times": {"this_property": ["HSE06 single point with band energies (14 atoms, 45 k-points, bands at 4 k-points, spin-polarised): 25 s on 16 vCPUs (Intel Xeon).", "r²SCAN+U single point with independent-particle optics (14 atoms, 7×7×7 k-mesh, 89 bands, k·p interpolation between the k-points, spin-polarised): 68 s on 16 vCPUs (Intel Xeon).", "r²SCAN+U single point with independent-particle optics (14 atoms, 7×7×7 k-mesh, 1 k-point for the optics, 33 empty bands, spin-polarised): 48 s on 16 vCPUs (Intel Xeon).", "Together these used 38 vCPU-minutes."]}}